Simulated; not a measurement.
{"formula": "AlVO4", "space_group": "I-4", "property": "spin–orbit splittings at the band edges", "method": {"name": "r²SCAN with spin–orbit coupling", "program": "dft", "known_error": "In our tests on 11 semiconductors with no atom heavier than tellurium, r²SCAN's split-off energies were typically 5% under the measured ones (in Carrier and Wei, arXiv:cond-mat/0403409), while its gaps are usually too narrow, and its spin splittings have had only one test against measurement (Sakano et al., arXiv:1205.3005)."}, "notes": ["The bands, and so the gap, were made self-consistent with spin–orbit coupling, with no atom moved.", "Coordinates of k are in the reciprocal axes of the conventional cell.", "The remaining notes are on the crystal's structure and ground state.", "In our tests on thirteen oxides of pentavalent V, the gap in r²SCAN was from 13% narrower than the measured one to 30% wider, and more often wider."], "caution": "The crystal's structure or ground state is in some doubt; see the notes after the results.", "values": {"r²SCAN_gap_without_the_coupling_eV": 3.82, "r²SCAN_gap_with_the_coupling_eV": 3.82, "valence_top_at": "Γ", "conduction_bottom_at": "zone-boundary point k = (0, 0, 1)", "valence_spin_splitting_meV": 0, "valence_spin_splitting_coefficient_α_eV_Å": "under 0.05", "conduction_spin_splitting_meV": 0, "conduction_spin_splitting_coefficient_α_eV_Å": "under 0.05"}, "structure": {"cell": {"a": 5.547, "c": 7.937}, "sites": [["Al", "2a", 0, 0, 0], ["V", "2c", 0, 0.5, 0.25], ["O", "8g", 0.0438, 0.2536, 0.1267]], "relaxed_in": "r²SCAN", "starting_structure": "a calculated one from the Open Quantum Materials Database"}, "ground_state": {"method": "r²SCAN", "program": "dft", "energy_above_hull_meV_per_atom": 40, "magnetic_order": "none"}, "notes_on_the_results": {"notes": ["Without the coupling, the valence edge at Γ has three levels within 78 meV. With it, the second pair of levels there lies 11 meV lower than the first, and the third 85 meV lower. The closest fit to one threefold level has a split-off energy of 17 meV. That doesn't count as a value, since unrelated levels can fit so small an energy by chance.", "Without the coupling, the conduction edge isn't a threefold level that lies clear of the other bands, so it gets no split-off energy.", "Spins at the valence edge: the band's two branches lie within 1 meV of each other. Near Γ they have no splitting that is linear in k, or one with a coefficient under 0.05 eV Å. The fit gives about 0.006, which is too small to be resolved here.", "Spins at the conduction edge: the band's two branches lie within 1 meV of each other. Near the zone-boundary point k = (0, 0, 1) they have no splitting that is linear in k, or one with a coefficient under 0.05 eV Å. The fit gives about 0.032, which is too small to be resolved here.", "The remaining notes are on the crystal's structure and ground state.", "The crystal's relaxation moved far from the starting structure.", "The crystal lies 40 meV per atom above another structure of this formula, one from the Materials Project in space group P-1."]}, "run_times": {"this_property": ["r²SCAN+SOC single point with band energies (6 atoms, 4×4×4 k-mesh, with a search for the band edges over many further k-points): 9 s on 16 vCPUs (AMD EPYC)."]}}